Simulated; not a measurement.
{"formula": "Tl", "space_group": "P6_3/mmc", "property": "sound speeds, the Debye temperature, and rough estimates of the thermal conductivity", "method": {"name": "Christoffel's equation for sound, starting from the crystal as relaxed in MS2", "program": "VASP 6.6.1", "run_in": "MS2", "by_quantity": ["Debye temperature, longitudinal speed of sound, transverse speed of sound: MS2, from the elastic constants"], "in_general": "The elastic constants, from strained cells in the ground state's own method, give the speeds and the Debye temperature. Cahill's model gives the conductivity of a glass, and Slack's formula a rough one for the crystal, with no scattering calculated and the anharmonicity guessed from Poisson's ratio. In our test on 51 measured crystals, with r²SCAN's elastic constants, Slack's was typically off by a factor of 2.6, either way. The ground state's own program gives the stresses. Our own scripts fit the elastic constants to them, and apply the published formulas."}, "structure": {"cell": {"a": 3.459, "c": 5.499}, "sites": [["Tl", "2c", "1/3", "2/3", 0.25]], "relaxed_in": "MS2", "starting_structure": "a measured one from the Crystallography Open Database"}, "values": {"longitudinal_sound_speed_of_a_polycrystal_in_km/s": 1.98, "shear_sound_speed_of_a_polycrystal_in_km/s": 0.75, "Debye_mean_of_the_sound_speeds_in_km/s": 0.83, "highest_sound_speed_in_any_direction_in_km/s": 2.25, "lowest_sound_speed_in_any_direction_in_km/s": 0.57, "acoustic_impedance_of_a_polycrystal_in_MRayl": 23.6, "Debye_temperature_from_the_elastic_constants_in_K": 81, "least_lattice_thermal_conductivity_at_300_K_by_Cahill's_model_in_W/(m_K)": 0.21, "lattice_thermal_conductivity_at_300_K_by_Slack's_formula_in_W/(m_K)": null}, "notes_on_the_results": {"notes": ["Sound, from the elastic constants by VASP's MS2: in a polycrystal 1.98 km/s lengthwise and 0.75 in shear, from a bulk modulus of 37.6 GPa, a shear modulus of 6.7 GPa and a density of 11.92 g/cm³. Its acoustic impedance is 23.6 MRayl.", "The three waves' speeds in km/s are 1.91, 0.82 and 0.57 along a; 2.25, 0.82 and 0.82 along c. Over all directions they range from 0.57 to 2.25.", "Debye temperature: 81 K, from a mean speed of 0.83 km/s, which is over the single crystal's directions and weights the slowest waves most.", "Cahill's model gives 0.21 W/(m K) at 300 K for the conductivity that its lattice would have as a glass, which is roughly the least that it could have.", "In MS2 it is a metal, whose electrons carry and scatter heat, so Slack's estimate is left out."]}, "run_times": {"this_calculation": ["The learned potential PET-OMat, finite-difference Hessian to precondition DFT's relaxation, 4 runs (2 atoms): 1 to 10 s each on 4 vCPUs (AMD EPYC), summing to 21 s.", "VASP, MS2 relaxation in a fixed cell for the elastic constants, 2 runs (2 atoms, 8,640 k-points, 1 step): 45 s to 1.7 min each on 16 vCPUs (AMD EPYC).", "VASP, MS2 relaxation in a fixed cell for the elastic constants, 2 runs (2 atoms, 8,640 k-points, 3 steps): 11 to 13 min each on 32 vCPUs.", "Together these used 14 vCPU-hours."]}}